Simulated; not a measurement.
{"formula": "Mg3Se2S", "space_group": "Cc", "property": "surface energy and band edges", "of": {"face": "(0 1 0)", "termination": "Mg2SeS, with Mg2Se2 at 2.08 Å beneath it as cut"}, "method": {"name": "r²SCAN+rVV10 on a slab, with HSE06 for the band edges that are marked so", "program": "dft", "known_error": "In our tests on ten faces, ionisation energies were on average 0.4 eV off in HSE06 and 0.8 in r²SCAN, and up to 1.1 and 1.7 too low (MgO), and seven faces' affinities 0.3 and 0.4 eV off on average, and up to 0.9 and 1.2; the surface energy is untested."}, "notes": ["The cut breaks 4.2 Mg–S (2.46 Å) and 4.2 Mg–Se (2.56 Å) bonds per nm², for the two new faces together.", "The slab is bare and stoichiometric. A learned potential (PET-OMat) chose its cut and starting positions, from which r²SCAN+rVV10 relaxed it, with its middle held. A reconstruction may have been missed.", "The remaining notes are on the crystal's structure and ground state.", "The gap in r²SCAN+rVV10 is typically 20 to 30% too narrow, by our tests."], "structure": {"cell": {"a": 7.143, "b": 12.379, "c": 7.138, "beta": 109.4}, "sites": [["Mg", "4a", 0, 0.0774, 0], ["Mg", "4a", 0.0032, 0.2436, 0.5133], ["Mg", "4a", 0.0176, 0.4162, 0.0138], ["Se", "4a", 0.3811, 0.0839, 0.1337], ["Se", "4a", 0.3824, 0.2525, 0.6336], ["S", "4a", 0.3818, 0.4186, 0.1342]], "relaxed_in": "r²SCAN+rVV10", "starting_structure": "a calculated one from the Alexandria database", "slab": {"atoms": 36, "thickness_A": 18.6, "surface_cell": {"a": 7.14, "b": 7.14, "gamma": 109.4}}}, "values": {"surface_energy_J_per_m2": 0.69, "ionisation_energy_eV": 6.51, "electron_affinity_eV": 3.04, "ionisation_energy_hse06_eV": 6.83, "electron_affinity_hse06_eV": 2.98, "gap_at_face_eV": 3.48, "tensile_surface_stress_averaged_over_directions_N_per_m": 0.0, "outer_atoms_move_out_from_slab_middle_A": {"Se": 0.17, "Mg": -0.37, "S": 0.05}}, "ground_state": {"method": "r²SCAN+rVV10", "program": "dft", "energy_above_hull_meV_per_atom": 39, "magnetic_order": "none"}, "notes_on_the_results": {"notes": ["Another cut of this face gives 0.67 J/m², as the mean of its two sides."]}, "run_times": {"this_property": ["The learned potential PET-OMat, first guess at the structure, which DFT may not use (12 atoms): 11 s on 4 vCPUs (Intel Xeon).", "The learned potential PET-OMat, screening and relaxations of candidate slabs, 3 runs (at most 128 atoms): from 36 s (1 face) to 6.4 min (15 faces) on 16 vCPUs, summing to 8.6 min.", "r²SCAN+rVV10 single point, 9 runs: from 19 s (12 atoms, 48 k-points) to 5.1 min (72 atoms, 6 k-points, cell with vacuum) on 4 vCPUs, summing to 13 min.", "r²SCAN+rVV10 single point, 2 runs (cell with vacuum): 3.6 min (72 atoms, 40 k-points) and 3.8 min (96 atoms, 4 k-points) on 16 vCPUs.", "r²SCAN+rVV10 single point (24 atoms, 400 k-points): 7 s on one H100 GPU.", "r²SCAN+rVV10 relaxation in a fixed cell, 3 runs (9 k-points, cell with vacuum): from 35 s (24 atoms, 4 steps) to 2.3 min (36 atoms, 5 steps) on 4 vCPUs, summing to 3.9 min.", "r²SCAN+rVV10 relaxation in a fixed cell (36 atoms, 9 k-points, cell with vacuum, 4 steps): 35 s on 16 vCPUs (Intel Xeon).", "r²SCAN+rVV10 single point with band energies, 3 runs (cell with vacuum): from 42 s (36 atoms, 9 k-points, bands at 20 k-points) to 3.5 min (96 atoms, 4 k-points, bands at 14 k-points) on 16 vCPUs (AMD EPYC), summing to 4.9 min.", "HSE06 single point with band energies (12 atoms, 3×3×3 k-mesh, bands at 3 k-points): 29 s on 16 vCPUs (Intel Xeon Platinum 8488C).", "r²SCAN+rVV10 single point with band energies (12 atoms, 3×3×3 k-mesh, bands at 1 k-point): 19 s on 4 vCPUs (Intel Xeon Platinum 8375C).", "r²SCAN+rVV10 single point, 3 runs: from 14 s (12 atoms, 36 k-points) to 19 s (24 atoms, 4 k-points, cell with vacuum) on 4 vCPUs (AMD EPYC), summing to 51 s.", "r²SCAN+rVV10 single point, 9 runs: from 12 s (60 atoms, 1 k-point, cell with vacuum) to 1.9 min (36 atoms, 64 k-points, cell with vacuum) on 16 vCPUs (AMD EPYC), summing to 7.1 min.", "HSE06 single point, 4 runs (cell with vacuum): from 23 s (24 atoms, 4 k-points) to 80 s (24 atoms, 9 k-points) on 16 vCPUs (AMD EPYC), summing to 2.9 min.", "r²SCAN+rVV10 relaxation in a fixed cell, 5 runs (cell with vacuum): from 22 s (24 atoms, 9 k-points, 5 steps) to 2.0 min (96 atoms, 4 k-points, 4 steps) on 16 vCPUs (AMD EPYC), summing to 5.4 min.", "Together these used 11 vCPU-hours and 7 s of an H100.", "These runs were for 5 cuts of its faces together."]}}